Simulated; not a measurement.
{"formula": "Ba2PbPuO6", "space_group": "Fm-3m", "property": "relaxed structure and formation energy", "method": {"name": "r²SCAN+U (U = 1 eV on Pu)", "program": "dft", "known_error": "On 18 oxides and halides of Np and Pu in our tests, each left out of the fit of its elements' energies, it missed measured formation enthalpies by 0.04 eV per atom on average, but, partly against estimated enthalpies, it put some halides 0.05 to 0.27 too low."}, "notes": ["DFT took every step of the relaxation. No distortion of lower symmetry was looked for, except any that an order of spins or orbitals brings, so the crystal may be unstable against one.", "The values with spin–orbit coupling rest on a further run, with no atom moved and the spins started along c. All the others leave it out. Without spin–orbit coupling, the formation energy of a compound of Pb or Bi is probably too low.", "The hull is built from a list of measured and predicted phases of these elements, in the same method. Most of those were relaxed by a learned potential and then loosely by DFT, which in a few left the potential's cell as it was.", "The energies of the metals with a U, and of O₂, F₂ and Cl₂, each have a shift that is fitted to measured formation enthalpies.", "The density takes Pu's mass number as 244.", "The formation energy is relative to bcc Ba, fcc Pb, Pu's fitted energy and O₂'s fitted energy.", "The moments on plutonium are the spins alone, without the orbital moment, which opposes the spin and is usually as large or larger. The real moments on plutonium, and their order, may be quite different, or they may vanish.", "Plutonium has no stable isotope, so this crystal is radioactive.", "The formation energy isn't corrected for spin–orbit coupling.", "In our tests on NpO₂ and PuO₂, the gap in r²SCAN+U was 0.9 to 1.4 eV too narrow (against the measured gaps in McCleskey et al., J. Appl. Phys. 113, 013515, 2013).", "With spin–orbit coupling a gap in r²SCAN+U is usually too narrow, so it needn't be nearer the real one than the gap without.", "r²SCAN+U can choose the wrong magnetic order, or give one to a crystal that really has none."], "caution": "Some of these results are doubtful; see the notes after them.", "structure": {"cell": {"a": 8.706}, "sites": [["Ba", "8c", 0.25, 0.25, 0.25], ["Pb", "4a", 0, 0, 0], ["Pu", "4b", 0.5, 0.5, 0.5], ["O", "24e", 0.2479, 0, 0]], "relaxed_in": "r²SCAN+U (U = 1 eV on Pu)", "before_relaxation": {"source": "a calculated one from the Open Quantum Materials Database", "space_group": "Fm-3m", "cell": {"a": 8.715}, "sites": [["Ba", "8c", 0.25, 0.25, 0.25], ["Pb", "4a", 0, 0, 0], ["Pu", "4b", 0.5, 0.5, 0.5], ["O", "24e", 0.2475, 0, 0]]}}, "values": {"formation_energy_eV_per_atom": -2.688, "energy_above_hull_meV_per_atom": 7, "band_gap_eV": 1.39, "gap_is_direct": false, "least_direct_gap_eV": 1.49, "density_g_per_cm3": 8.27, "volume_Å3_per_atom": 16.49, "magnetic_order": "ferromagnetic", "kind_of_order_is_decided_in_this_method": true, "net_moment_μB_per_formula_unit": 4.0, "band_gap_with_spin_orbit_eV": 1.19, "dimensions_of_bonding": 3, "is_polar": false, "nearest_neighbours_Å": {"Pb–O": 2.16, "Pu–O": 2.19, "Ba–O": 3.08}, "neighbours": {"Ba": "12 O at 3.08 Å [BaO₁₂ cuboctahedron]", "Pb": "6 O at 2.16 Å [PbO₆ octahedron]", "Pu": "6 O at 2.19 Å [PuO₆ octahedron]", "O": "1 Pb at 2.16 Å, 1 Pu at 2.19 Å and 4 Ba at 3.08 Å"}, "shortest_distances_of_other_pairs_Å": {"Ba–Pb": 3.77, "Ba–Pu": 3.77}, "lowest_mixture_of_other_formulas": [{"formula": "Ba2PbO4", "space_group": "I4/mmm", "share_of_atoms": 0.7, "formation_energy_eV_per_atom": -2.302, "structure_is_from": "the Materials Project"}, {"formula": "PuO2", "space_group": "Fm-3m", "share_of_atoms": 0.3, "formation_energy_eV_per_atom": -3.613, "structure_is_from": "the Materials Project"}], "energy_above_that_mixture_meV_per_atom": 7}, "notes_on_the_results": {"notes": ["Through its 12 O, Ba shares faces with 6 Ba, 4 Pb and 4 Pu, and corners with 12 Ba. Through its 6 O, Pb shares faces with 8 Ba, and corners with 6 Pu. Through its 6 O, Pu shares faces with 8 Ba, and corners with 6 Pb.", "Another structure of this formula, one built by analogy with a form of Ba₂PbCeO₆, in space group R-3, lies 29 meV per atom above the crystal.", "An order of the f orbitals strains the crystal by up to 0.4% and shifts atoms by up to 0.01 Å, which is averaged out in the structure that is given.", "Occupations of the f shells' natural orbitals, out of 1 for each spin, with U = 1 eV on Pu: Pu, majority 0.99, 0.98 × 3, 0.16 × 2, 0.13 and minority 0.12 × 3, 0.05 × 3, 0.00. These 5f orbitals are found without spin–orbit coupling, which would mix them, so the real states are combinations of them.", "The electrons with a U may settle in several states, and this is the lowest that a search found in this cell. The orbitals with a U have less symmetry than the starting structure, and the atoms were free to follow.", "Both edges of the gap belong to the majority spin. The least direct gap within one spin lies at L."]}, "run_times": {"relaxation_and_ground_state": ["The learned potential PET-OMat, first guess at the structure, which DFT may not use (10 atoms): 13 s on 4 vCPUs (AMD EPYC).", "r²SCAN+U single point, 33 runs: from 8 s (10 atoms, 4×4×4 k-mesh, light settings) to 76 s (20 atoms, 32 k-points, spin-polarised, light settings) on 4 vCPUs (Intel Xeon), summing to 21 min.", "r²SCAN+U single point, 4 runs (spin-polarised): from 22 s to 53 s (both of those: 40 atoms, 16 k-points, light settings) on 16 vCPUs, summing to 2.3 min.", "r²SCAN+U search for the lowest filling of the orbitals, 8 runs (16 k-points, spin-polarised, light settings): from 8 s to 2.3 min (both of those: 10 atoms) on 4 vCPUs (Intel Xeon), summing to 10 min.", "r²SCAN+U relaxation, 4 runs (10 atoms, spin-polarised): from 68 s (4×4×4 k-mesh, 4 steps) to 3.0 min (5×5×5 k-mesh, 9 steps) on 4 vCPUs (Intel Xeon), summing to 7.4 min.", "r²SCAN+U relaxation, 10 runs (spin-polarised): from 23 s (10 atoms, 6×6×6 k-mesh, 2 steps) to 11 min (40 atoms, 128 k-points, 2 steps) on 16 vCPUs (Intel Xeon), summing to 28 min.", "r²SCAN+U single point with band energies, 2 runs (10 atoms, 8×8×8 k-mesh, spin-polarised): 23 s (bands at 60 k-points) and 26 s (bands at 27 k-points) on 16 vCPUs (Intel Xeon).", "r²SCAN+U single point with band energies (10 atoms, 50 k-points, bands at 13 k-points, spin-polarised): 32 s on 4 vCPUs (Intel Xeon).", "r²SCAN+U+SOC single point with band energies (10 atoms, 50 k-points, bands at 13 k-points): 5.0 min on 4 vCPUs (Intel Xeon).", "r²SCAN+U+SOC single point with band energies (10 atoms, 50 k-points, with a search for the band edges over many further k-points): 4.4 min on 16 vCPUs (Intel Xeon).", "Together these used 12 vCPU-hours."]}}